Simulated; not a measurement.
{"formula": "TiO2", "space_group": "P4_2/mnm", "property": "the electronic and static permittivities, Born charges and optical vibrations at Γ", "method": {"name": "the dielectric response, starting from the crystal as relaxed in r²SCAN+D3", "program": "our DFT code", "run_in": "r²SCAN+D3", "as_run": ["Our DFT code calculated the response to a field and the vibrations at Γ by perturbation theory in r²SCAN+D3, for the relaxed crystal."], "by_quantity": ["birefringence: r²SCAN+D3, of the electrons alone, at long wavelengths; in size", "refractive index: r²SCAN+D3, of the electrons alone, at long wavelengths"], "in_general": "Perturbation theory gives the electronic permittivity and, except in most magnets, the Born charges. Where it can't take the ground state's functional, another stands in. Harmonic vibrations give the ions' part. Against measurements, r²SCAN's electronic permittivity was typically 5% off (HSE06's 2%), at worst 31% high or 66% low, and the top frequency 3%. Across 120 crystals, r²SCAN's static permittivity was typically 4% off below 20, and 21% above. Our DFT code gives the electrons' response and force constants. A repeat uses VASP. Our own scripts take slopes where runs give only forces or Berry phases, impose symmetry and sum rules, find the modes, and apply Gonze and Lee's formulas."}, "notes": ["Our DFT code calculated the response to a field and the vibrations at Γ by perturbation theory in r²SCAN+D3, for the relaxed crystal."], "caution": "Some of these results are doubtful; see the notes after them.", "values": {"electronic_permittivity": 6.99, "static_permittivity": null, "refractive_index": 2.644, "birefringence": 0.221, "lowest_optical_vibration_at_Γ_in_cm⁻¹": 86, "highest_vibration_at_Γ_without_the_longitudinal_shift_in_cm⁻¹": 821, "highest_vibration_at_Γ_with_the_longitudinal_shift_in_cm⁻¹": 821}, "structure": {"cell": {"a": 4.582, "c": 2.949}, "sites": [["Ti", "2a", 0, 0, 0], ["O", "4f", 0.3043, 0.3043, 0]], "relaxed_in": "r²SCAN+D3", "starting_structure": "a measured one from the Crystallography Open Database"}, "notes_on_the_results": {"notes": ["Electronic permittivity ε∞, with the ions held: 6.60 in the plane of a and b and 7.78 along c, with a mean of 6.99. Well below the gap and above the vibrations, the mean gives a refractive index of 2.644, and the birefringence is 0.221, with the higher index for a field along c.", "Born charges in e, as means over directions: Ti +6.61 (principal values +5.22, +7.15 and +7.46), O −3.30 (principal values −4.83, −3.73 and −1.35).", "The static permittivity is too unsure to count as a result. It rests on a polar vibration so soft, at 108 cm⁻¹, that a small error in the forces would change it by more than a fifth. As calculated, the static permittivity would be 271 in the plane of a and b and 405 along c, with a mean of 315. The lowest vibration that adds 0.1 or more is at 108 cm⁻¹ (kinetic energy 60% O and 40% Ti). The polar vibrations' mean frequency, weighted by what each adds and taken over inverse squares, is only roughly 109 cm⁻¹.", "Optical vibrations at Γ, without the longitudinal shift, in cm⁻¹: 86, 108*, 108* (×2), 141, 381* (×2), 397, 436, 462 (×2), 495* (×2), 608, 821. Those marked * are infrared-active. The lowest one's kinetic energy is 100% Ti, and the highest one's 100% O. With the field that a long polar wave brings, the polar vibrations reach 804 cm⁻¹ at most, so the highest frequency is still the 821 of one that isn't polar."], "on_the_method": {"caveats": ["The static permittivity is too unsure to count as a result. It rests on a polar vibration so soft, at 108 cm⁻¹, that a small error in the forces would change it by more than a fifth."]}}, "run_times": {"this_calculation": ["Our DFT code, r²SCAN+D3 DFPT Γ-point phonons, permittivity and Born charges with their ground state (6 atoms, 216 k-points, 288-point k-mesh for the field's response in a reduced basis): 2.0 min on 4 vCPUs (Intel Xeon)."]}}